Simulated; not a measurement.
{"formula": "HfTe", "space_group": "P4/nmm", "property": "one free layer's structure and bands, and the energy to peel it off the crystal", "method": {"name": "r²SCAN+rVV10", "program": "dft", "known_error": "In our tests its exfoliation energies lay within the wide scatter of measurements for three crystals and 35% under the one measurement for a fourth, and of gapless layers only graphene has been compared, whose work function it put 0.3 eV too low."}, "notes": ["The layer's values leave out spin–orbit coupling.", "The shortest contact between the crystal's layers is Te–Te.", "The layer was relaxed with about 14 Å of vacuum between its images, keeping its symmetry, and wasn't tested for distortions or unstable vibrations. Its cell is converged to about 0.3% by its stress, with any steps made between relaxations in fixed cells.", "The space group and the ground state are the bulk crystal's, as are the sizes of the errors in the later notes, though their warnings about the method hold for the layer too."], "caution": "The crystal's structure or ground state is in some doubt; see the notes after the results.", "structure": {"free_layer": {"layer_group_in_its_standard_setting": "p4/nmm", "cell": {"a": 3.69, "b": 3.69, "gamma": 90.0}, "columns": ["element", "x", "y", "height_Å"], "atoms": [["Hf", 0.5, 0.5, -0.836], ["Hf", 0.0, 0.0, 0.836], ["Te", 0.0, 0.0, -2.208], ["Te", 0.5, 0.5, 2.208]], "relaxed_in": "r²SCAN+rVV10"}, "bulk_crystal": {"origin_choice": 2, "cell": {"a": 3.707, "c": 7.201}, "sites": [["Hf", "2c", 0.25, 0.25, 0.1197], ["Te", "2c", 0.25, 0.25, 0.6987]], "relaxed_in": "r²SCAN+rVV10", "starting_structure": "a calculated one from the Alexandria database"}}, "values": {"exfoliation_energy_meV_per_Å2": 32.0, "exfoliation_energy_meV_per_atom": 110, "layer_band_gap_eV": 0.0, "layer_states_at_fermi_level_per_eV_per_atom": 0.86, "layer_work_function_eV": 3.48, "layer_magnetic_order": "none", "layer_thickness_between_outermost_nuclei_Å": 4.42, "layer_strain_when_freed_percent": -0.4, "layer_spacing_in_the_crystal_Å": 7.2, "shortest_contact_between_layers_Å": 3.88}, "ground_state": {"method": "r²SCAN+rVV10", "program": "dft", "energy_above_hull_meV_per_atom": 12, "magnetic_order": "none"}, "notes_on_the_results": {"notes": ["The remaining notes are on the crystal's structure and ground state.", "Only estimates put some other structures of this formula higher, so one may still be lower. They rest partly on a stored DFT result in the DFT code's r²SCAN+D4, shifted by a fit to the scale of the DFT code's r²SCAN+rVV10, and partly on a structure that a learned potential relaxed, and DFT didn't."]}, "run_times": {"this_property": ["r²SCAN+rVV10 single point, 6 runs (4 atoms): from 6 s (225 k-points, cell with vacuum) to 38 s (2,025 k-points) on 4 vCPUs, summing to 1.7 min.", "r²SCAN+rVV10 relaxation in a fixed cell, 3 runs (4 atoms, 225 k-points, cell with vacuum, 5 steps): 10 to 17 s each on 4 vCPUs (Intel Xeon 6975P-C), summing to 41 s.", "r²SCAN+rVV10 single point with band energies (4 atoms, 225 k-points, bands at 124 k-points, cell with vacuum): 26 s on 4 vCPUs (AMD EPYC).", "Together these used 11 vCPU-minutes."]}}